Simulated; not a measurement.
{"formula": "Ti2RuPt", "space_group": "Cmcm", "property": "electric field gradients and quadrupole couplings", "method": {"name": "r²SCAN", "program": "dft", "known_error": "These runs use's own PAW data, which differ from the ground state's."}, "notes": ["The gradients are for atoms at rest. Vzz is the tensor's principal value of largest size. A coupling is the size of eQVzz/h, for the isotope's tabulated quadrupole moment Q (Stone, IAEA, INDC(NDS)-0833, 2021).", "Spin–orbit coupling is left out, which can move the gradients at and beside Pt. In our tests it moved some heavy elements' by next to nothing, and Bi's in Bi₂Se₃ by over half.", "We haven't compared a gradient at Pt with measurement, so the known error doesn't cover it."], "caution": "Some of these results are doubtful; see the notes after them.", "values": {"sites": {"Ti": {"Vzz_1e21_V_per_m2": 1.37, "asymmetry": 0.49, "isotope": "49Ti", "quadrupole_coupling_size_MHz": 8.18, "highest_NQR_line_MHz": 1.71}, "Ru": {"Vzz_1e21_V_per_m2": 1.31, "asymmetry": 0.39, "isotope": "101Ru", "quadrupole_coupling_size_MHz": 14.5, "highest_NQR_line_MHz": 4.24}, "Pt": {"Vzz_1e21_V_per_m2": 5.13, "asymmetry": 0.34, "Vzz_axis": "along a"}}}, "structure": {"cell": {"a": 5.924, "b": 9.222, "c": 4.419}, "sites": [["Ti", "8g", 0.241, 0.1115, 0.25], ["Ru", "4c", 0, 0.3792, 0.25], ["Pt", "4c", 0, 0.8394, 0.25]], "relaxed_in": "r²SCAN", "starting_structure": "a calculated one from the Alexandria database"}, "ground_state": {"method": "r²SCAN", "program": "dft", "energy_above_hull_meV_per_atom": 65, "magnetic_order": "none"}, "notes_on_the_results": {"notes": ["By Löwdin's projections in the DFT code, Pt's d orbitals hold 8.86 electrons, and dxy + dx²−y² − (dxz + dyz)/2 − dz² is +0.03, with z along the axis of Vzz. These counts move charge from anions to cations, so they compare only between sites with like neighbours, and to about 0.03 electron. A positive imbalance makes Vzz more positive, but uneven p orbitals, which aren't counted, often outweigh it.", "The gradient at Pt is what is left of large parts that cancel.", "At Ti and Ru, a coarser mesh of k-points may change the gradient by up to a quarter, or by 0.04 × 10²¹ V/m² where it is small."]}, "run_times": {"this_property": ["r²SCAN single point with electric field gradients (8 atoms, 3,240 k-points): 3.0 min on 4 vCPUs (Intel Xeon).", "r²SCAN single point with electric field gradients on a coarser k-mesh as a check (8 atoms, 1,536 k-points): 97 s on 4 vCPUs (Intel Xeon).", "r²SCAN single point (8 atoms, 756 k-points): 19 s on 4 vCPUs (AMD EPYC).", "Together these used 20 vCPU-minutes."]}}